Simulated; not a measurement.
{"formula": "TiPd6Au", "space_group": "P4/mmm", "property": "orbital make-up of the electronic states", "method": {"name": "r²SCAN, with Löwdin's projections of the states", "program": "our DFT code", "known_error": "In our tests on 61 crystals, our DFT code and VASP agreed within 0.05 eV on a centre and 1 point on a share nine times in ten, but another choice of orbitals often changes a share by 10 to 60% of itself, and typically moves a centre by 0.1 eV, or by 0.3 for an early metal's d and 0.7 for a metal's p."}, "notes": ["Our DFT code projects the states on free atoms' orbitals, made orthogonal by Löwdin's method, and our own script averages over energy, so counts and shares are approximate.", "A shell's centre is the mean energy of the middle 80% of its filled states, over all its element's atoms, and its marks are the means around their 10% and 90% points. Its count includes its share of the bonds, so a formally empty shell has one too.", "Energies are from the Fermi level, and states are counted down to −12 eV, or −17 for Ti 3d. A shell may have gaps between its marks, so its centre is a mean and needn't be a level. Weight in a distant band can pull a mark far out, and the centre too.", "Densities of states are of both spins, and are converged to about 5%, except beside narrow peaks and in dips. Those at the Fermi level are averaged over about 0.1 eV, so beside a steep edge they take in its tail.", "The rest of the states lies in shells that aren't named, such as most elements' outer s, or in no orbital, as between the atoms. Most metals' empty p shells aren't projected on, so their neighbours' counts and shares take in part of that weight.", "These states are calculated without spin–orbit coupling, which would split Au 5d."], "structure": {"cell": {"a": 5.597, "c": 3.874}, "sites": [["Ti", "1a", 0, 0, 0], ["Pd", "2f", 0, 0.5, 0], ["Pd", "4k", 0.2425, 0.2425, 0.5], ["Au", "1c", 0.5, 0.5, 0]], "relaxed_in": "r²SCAN", "starting_structure": "a calculated one from the Alexandria database"}, "values": {"filled_shells": {"Ti 3d": {"electrons_per_atom": 2.6, "centre_eV": -2.49, "lower_mark_eV": -4.6, "upper_mark_eV": -0.5}, "Pd 4d": {"electrons_per_atom": 9.3, "centre_eV": -2.69, "lower_mark_eV": -4.8, "upper_mark_eV": -0.8}, "Au 5d": {"electrons_per_atom": 9.7, "centre_eV": -4.2, "lower_mark_eV": -5.5, "upper_mark_eV": -1.5}}, "states_at_the_fermi_level_per_eV_per_atom": 0.66, "mean_states_per_eV_per_atom_in_ranges_from_the_fermi_level": {"−1.5 to 0 eV": 1.36, "−0.3 to 0 eV": 0.97, "0 to 0.3 eV": 0.47, "0 to 1.5 eV": 0.65}, "shares_at_the_fermi_level_percent": {"Pd 4d": 73, "Ti 3d": 9, "Au 5d": 3, "the rest": 14}, "states_at_the_fermi_level_per_eV_per_atom_of_its_element": {"Ti 3d": 0.47, "Pd 4d": 0.65, "Au 5d": 0.18}}, "ground_state": {"method": "r²SCAN", "program": "our DFT code", "energy_above_hull_meV_per_atom": 5, "magnetic_order": "none"}, "notes_on_the_results": {"notes": ["Within 1.5 eV of the Fermi level the density of states, per eV and atom and averaged over about 0.1 eV, is highest (1.93) at the lower end of that range. Within 1.5 eV of the Fermi level it is lowest (0.27) at +0.70 eV."]}, "run_times": {"this_property": ["Our DFT code, r²SCAN single point with density of states (8 atoms, 441 k-points, 2,448-point k-mesh for the density of states): 16 s on 16 vCPUs (AMD EPYC)."]}}